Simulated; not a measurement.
{"formula": "C7H3BrFNO3", "space_group": "P2_1", "property": "spin–orbit splittings at the band edges", "method": {"name": "r²SCAN with spin–orbit coupling", "program": "dft", "known_error": "In our tests on 11 semiconductors with no atom heavier than tellurium, r²SCAN's split-off energies were typically 5% under the measured ones (in Carrier and Wei, arXiv:cond-mat/0403409), while its gaps are usually too narrow, and its spin splittings have had only one test against measurement (Sakano et al., arXiv:1205.3005)."}, "notes": ["The bands, and so the gap, were made self-consistent with spin–orbit coupling, with no atom moved.", "Coordinates of k are in the reciprocal axes of the conventional cell.", "The remaining notes are on the crystal's structure and ground state.", "In a crystal of molecules, the gap in r²SCAN+rVV10 was typically 35 to 45% narrower than by G₀W₀ in our tests."], "structure": {"cell": {"a": 4.853, "b": 6.11, "c": 12.881, "beta": 96.82}, "sites": [["C", "2a", 0.0773, 0, 0.3003], ["C", "2a", 0.0902, 0.71, 0.176], ["C", "2a", 0.0984, 0.0885, 0.7757], ["C", "2a", 0.1113, 0.3815, 0.6497], ["C", "2a", 0.1807, 0.9175, 0.2117], ["C", "2a", 0.1976, 0.177, 0.6887], ["C", "2a", 0.3577, 0.0674, 0.1572], ["H", "2a", 0.1437, 0.1612, 0.328], ["H", "2a", 0.1726, 0.9308, 0.8054], ["H", "2a", 0.3646, 0.0432, 0.0734], ["O", "2a", 0.0655, 0.4618, 0.0404], ["O", "2a", 0.4227, 0.677, 0.0639], ["O", "2a", 0.4813, 0.2174, 0.2041], ["N", "2a", 0.1999, 0.6092, 0.0867], ["Br", "2a", 0.2624, 0.4946, 0.5336], ["F", "2a", 0.3812, 0.0635, 0.6415]], "relaxed_in": "r²SCAN+rVV10", "starting_structure": "a measured one from the Crystallography Open Database"}, "values": {"r²SCAN_gap_without_the_coupling_eV": 2.38, "r²SCAN_gap_with_the_coupling_eV": 2.38, "valence_top_at": "near k = (0, 0, 0.33)", "conduction_bottom_at": "near k = (0.5, 0.42, −0.17)", "valence_spin_splitting_meV": 1, "valence_spin_splitting_coefficient_α_eV_Å": "under 0.05", "conduction_spin_splitting_meV": 2}, "ground_state": {"method": "r²SCAN+rVV10", "program": "dft", "energy_above_hull_meV_per_atom": 501, "magnetic_order": "none"}, "notes_on_the_results": {"notes": ["Without the coupling, neither edge is a threefold level that lies clear of the other bands, so no split-off energy is given.", "Spins at the valence edge: the band's two branches lie 1.4 meV apart. The edge lies 0.082 Å⁻¹ from the zone-boundary point k = (0, 0, 0.5), where time reversal makes them meet, and under 1 meV higher than the band there. Near that point they have no splitting that is linear in k, or one with a coefficient under 0.05 eV Å. The fit gives about 0.012, which is too small to be resolved here.", "Spins at the conduction edge: the band's two branches lie 1.9 meV apart. The edge lies 0.119 Å⁻¹ from the zone-boundary point k = (0.5, 0.5, 0), where time reversal makes them meet, and 14 meV lower than the band there. That is more than the splitting, so the edge has been moved by something else, and no linear coefficient describes it.", "The remaining notes are on the crystal's structure and ground state.", "Its volume ends 5% smaller than in the measured structure from which it began. The calculation leaves out thermal and zero-point expansion."]}, "run_times": {"this_property": ["r²SCAN single point (32 atoms, 30 k-points): 18 s on 4 vCPUs (AMD EPYC).", "r²SCAN single point (32 atoms, 112 k-points): 17 s on 16 vCPUs (AMD EPYC).", "r²SCAN single point with band energies, 2 runs (32 atoms, 30 k-points): 12 s (bands at 20 k-points) and 20 s (bands at 82 k-points) on 16 vCPUs (AMD EPYC).", "r²SCAN+SOC single point with band energies (32 atoms, 30 k-points, with a search for the band edges over many further k-points): 78 s on 16 vCPUs (AMD EPYC).", "Together these used 35 vCPU-minutes."]}}